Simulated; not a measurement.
{"formula": "Ta3VMn4", "space_group": "P4/mmm", "property": "plasma frequency and Fermi velocity", "method": {"name": "r²SCAN", "program": "The DFT code and BoltzTraP2 26.3.1", "known_error": "In our tests on 28 metals, its plasma frequencies missed the measured ones by 13% in the median and were mostly too high, most of all in the magnets Fe and FeSn, at 1.7 and 2.6 times the measured."}, "notes": ["BoltzTraP2 interpolated the bands from 432 irreducible k-points. The sums over the Fermi surface are at 300 K, without spin–orbit coupling. The plasma frequency is Drude's, unscreened. All electrons are taken to have one mean free path λ, which isn't calculated. Correlations that make electrons heavier are left out.", "These are the figures of the magnetic order that is given, and can change much with that order.", "The remaining notes are on the crystal's structure and ground state.", "r²SCAN can give a metal moments that are too large, or that the real one lacks, and can choose the wrong order."], "structure": {"cell": {"a": 3.043, "c": 12.176}, "sites": [["Ta", "1a", 0, 0, 0], ["Ta", "2g", 0, 0, 0.249], ["V", "1b", 0, 0, 0.5], ["Mn", "2h", 0.5, 0.5, 0.1257], ["Mn", "2h", 0.5, 0.5, 0.3821]], "relaxed_in": "r²SCAN", "starting_structure": "a calculated one from the Alexandria database"}, "values": {"plasma_frequency_eV": 4.06, "rms_fermi_velocity_1e5_m_per_s": 4.81, "resistivity_times_mean_free_path_1e-16_ohm_m2": 15.3, "lowest_plasma_frequency_eV": 2.79, "highest_plasma_frequency_eV": 4.57, "resistivity_times_mean_free_path_along_best_axis_1e-16_ohm_m2": 12.1, "resistivity_times_mean_free_path_along_worst_axis_1e-16_ohm_m2": 31.7, "spin_polarisation_of_current_percent": 2}, "ground_state": {"method": "r²SCAN", "program": "dft", "energy_above_hull_meV_per_atom": 53, "magnetic_order": "ferrimagnetic"}, "notes_on_the_results": {"notes": ["The plasma frequency is 4.57 eV in the ab plane and 2.79 along c, with a root mean square of 4.06.", "The resistivity times λ is 12.1 × 10⁻¹⁶ Ω m² in the ab plane and 31.7 along c, with a harmonic mean of 15.3.", "The mean plasma frequency is 2.90 eV for the majority spin and 2.84 eV for the minority spin, which add in squares. In these sums the two spins have 0.24 and 0.14 states per eV and atom, with root-mean-square velocities of 4.31 and 5.58 × 10⁵ m/s. With one relaxation time, the current's spin polarisation is 2%, in favour of the majority spin."]}, "run_times": {"this_property": ["r²SCAN single point with band energies, 5 runs (8 atoms, 768 k-points, spin-polarised): from 12 s (bands at 84 k-points) to 18 s (bands at 432 k-points) on 16 vCPUs (AMD EPYC), summing to 75 s.", "BoltzTraP2, band interpolation and Boltzmann transport, 3 runs (8 atoms): from 7 s (11 bands, 84 irreducible k-points) to 9 s (12 bands, 432 irreducible k-points) on 4 vCPUs (AMD EPYC), summing to 23 s.", "Together these used 22 vCPU-minutes."]}}